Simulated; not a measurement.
{"subject": "Diffusion of one Co adatom on Ir(111) with a quarter monolayer of I", "series": ["Adatoms on Ir(111) with a quarter monolayer of I, in which the adatom changes", "Co adatoms on Ir(111), with a quarter monolayer of an adsorbate, in which the adsorbate changes"], "substrate": "The cell has Ir₆₄I₄ and one adatom, in 10.84 × 10.84 Å at 60°, and is 24.1 Å high. It was cut from the fcc crystal (a = 3.834 Å in r²SCAN+rVV10), with close-packed rows along x, and its lowest 32 atoms are held. The added element's arrangement is a chosen model, p(2×2) and begun in the fcc hollows, and wasn't compared with others, such as mixed, clustered or misfitted ones. The clean slab was relaxed in each semilocal method, also from one random shake, which found nothing lower by over 0.02 eV. No other reconstruction was tried, whatever the real face does.", "method": {"r²SCAN+rVV10": "Plane-wave PAW in the DFT code, with a cutoff of 570 eV (the middle of a smooth one), 3 × 3 k-points centred on Γ, Gaussian smearing of 0.15 eV extrapolated to zero, and a dipole correction. Spin is collinear, with a free moment. Each site and saddle is converged to 0.03 eV/Å on DFT's own forces, and each saddle's DFT curvature along its path is negative or nearly zero, unless a doubt says otherwise. Forces had an SCF tolerance of 1e-6 eV an atom, which is looser than the default. Each energy had the default, and the program's search for lower electronic states. In a magnetic slab that search keeps the order of the slab's moments.", "PBEsol": "Converged in the same way at its own lattice constant (-0.1%), with a cutoff of 420 eV. Its points began at r²SCAN+rVV10's, and it had no search of its own for other sites or paths.", "RPBE": "Converged in the same way at its own lattice constant (+1.4%), with a cutoff of 420 eV. Its points began at r²SCAN+rVV10's, and it had no search of its own for other sites or paths.", "search": "The learned potential PET-OMat-S v1.0.0, corrected to this case's 418 r²SCAN+rVV10 points, proposed the structures. From 10 unlike places it found 38 sites and traced 192 paths between sites. Exchange with the surface's atoms isn't covered. Every energy here is DFT's, but which sites a saddle joins, and the stability of each point in other directions, rest on that corrected potential.", "left_out": "The energies have no zero-point or thermal part, and no spin–orbit coupling. The cell is neutral, and the surface has no defects but those named."}, "known_errors": ["No measurement on a strained, capped, alloyed or partly covered metal was compared. Against 87 measured barriers on flat faces, mostly of metals, r²SCAN+rVV10's median error is 26% (0.08 eV), more often too high than too low, which misses our mark of 20%. Between cases that share an adatom or a substrate and differ by over 0.1 eV, it has the right order in 169 of 186 pairs, with a mean error of 47% of the mean difference. The measurements have errors too, and those of different laboratories sometimes differ severalfold. On the 67 that all three have, the median errors are 25% in r²SCAN+rVV10, 26% in PBEsol and 19% in RPBE.", "Against 26 measured adsorption energies of metal atoms, nearly all on metals, r²SCAN+rVV10's median error is 26% (0.53 eV; always guessing the measured median gives 15%), and it binds too strongly in 21. That misses our mark of 10%.", "A harder search from other starts, begun on another potential, was made for 24 random cases of this sort. It changed none of 31 barriers by over 0.03 eV, and 2 more had a value in only one of the searches. Rearranged structures are only met by chance, and it met one over 0.1 eV below the usual search's lowest in 1 of those cases. In one its lowest site was 1.6 eV (20%) higher.", "In 15 random cases on flat metals, two more layers with a finer k-mesh and more vacuum changed barriers by a mean of 0.01 eV (2% of their mean size) and at most 0.03 eV, and adsorption energies by a mean of 0.04 eV (1% or less of their mean size) and at most 0.14 eV. In 1 case the larger cell gave no barrier. In one more the two cells' lowest sites were unlike structures, 2.8 eV apart.", "In 11 random cases on flat metals, a wider cell changed barriers by a mean of 0.01 eV (3% of their mean size) and at most 0.07 eV, and adsorption energies by a mean of 0.04 eV (1% of their mean size) and at most 0.11 eV. In one more the two cells' lowest sites were unlike structures, 1.1 eV apart."], "meanings": "An adsorption energy is from the clean slab and the free atom, and is negative where the atom binds. A barrier for hopping is the highest saddle on the lowest route that was found from the adatom's lowest site to a copy of it, less that site's energy. A structure counts as rearranged, and not as a site, if an atom of the slab has left its place, or if the adatom lies over 2 Å below where it would touch the slab from above (by covalent radii). The capping I isn't counted in that height, so a site may lie between the caps or under them. At a site the I may have moved to the next hollow, but not off the slab.", "doubts": ["Some of these results are doubtful; see the notes after them."], "energies_eV": {"barrier for hopping, in the easiest direction": {"r²SCAN+rVV10": 0.287}, "adsorption energy": {"r²SCAN+rVV10": -4.258, "PBEsol": -4.806, "RPBE": -3.609}, "adsorption energy in the rearranged structure": {"r²SCAN+rVV10": -4.277}}, "not_found": ["PBEsol lacks a value where a point relaxed away to another place.", "RPBE lacks a value where a point relaxed away to another place."], "agreement_between_methods": ["The adsorption energy spans 1.197 eV among these 3 methods, or 28% of their mean size.", "They agree on the sign of each energy that more than one of them gives."], "rates_per_second": {"about": "At 25, 100, 250 and 400 °C, for crossing one copy of that saddle from the site that its barrier counts from, by transition-state theory with no tunnelling or recrossing. The prefactors haven't been checked against measurements, and an error of 0.1 eV in a barrier changes a rate 49-fold at 25 °C and 5.6-fold at 400 °C.", "hopping, in the easiest direction": {"prefactor": "6.2e12, 7.8e12, 1.1e13, 1.4e13 (assumed to be kT/h, so these rates may be tenfold off or more)", "r²SCAN+rVV10": "8.7e7, 1.0e9, 1.9e10, 1.0e11"}}, "routes_in_r²SCAN+rVV10": {"barrier for hopping, in the easiest direction": "Routes of this height span the whole plane. On the corrected potential one of them has 15 moves, of 0.2, 0.2, 0.4, 0.1, 0.8, 0.1, 0.0, 2.7, 0.0, 0.1, 0.8, 0.1, 0.4, 0.2 and 0.2 Å, and advances by (2.7, -4.7) Å. A move of under 0.3 Å is the surface's own rearrangement, such as a dimer's flip. At its highest saddle it is mostly the surface's atoms that move."}, "sites_and_saddles_in_r²SCAN+rVV10": {"lowest site": {"nearest_neighbours_A": "2 Ir at 2.54, 1 Ir at 2.56, 2 I at 2.61", "height_over_the_clean_slab's_outermost_atom_A": -0.26, "most_displaced_atom_of_the_slab": "I, by 1.21 Å, with its neighbours 1 Co at 2.61, 1 Ir at 2.74 Å", "adatom's_Bader_charge_e": 0.58, "adatom's_Hirshfeld_moment_muB": 2.04, "cell's_moment_muB": 2.13, "change_in_the_work_function_eV": 0.28, "atoms_around_the_adatom_A": "Co 0.00 0.00 0.00; Ir 1.39 -0.76 -1.98; Ir 0.04 1.59 -1.98; Ir -1.34 -0.78 -2.03; I 0.28 -2.49 0.74; I -2.02 1.49 0.74; Ir -2.68 1.59 -1.92; Ir 0.04 -3.11 -1.92; Ir 2.71 1.56 -1.95"}, "saddle of the hop": {"energy_over_the_lowest_site_eV": 0.287, "nearest_neighbours_A": "1 Ir at 2.52, 1 Ir at 2.59, 1 I at 2.61, 1 Ir at 2.62, 1 I at 2.62", "height_over_the_clean_slab's_outermost_atom_A": -0.22, "most_displaced_atom_of_the_slab": "I, by 1.81 Å, with its neighbours 1 Co at 2.62, 1 Ir at 2.72 Å", "adatom's_Bader_charge_e": 0.6, "adatom's_Hirshfeld_moment_muB": 2.05, "cell's_moment_muB": 2.25, "change_in_the_work_function_eV": 0.34, "adatom's_rough_share_of_the_motion_along_the_path": 0.07, "atoms_around_the_adatom_A": "Co 0.00 0.00 0.00; Ir -1.22 0.77 -2.07; Ir 0.14 -1.58 -2.05; I 2.42 -0.74 0.63; Ir 1.48 0.79 -2.02; I -2.24 -1.17 0.71; I -1.10 2.99 0.38; Ir -2.60 -1.56 -1.96; Ir 0.15 3.16 -2.00; Ir 2.86 -1.56 -1.96"}, "other site 1": {"energy_over_the_lowest_site_eV": 0.012, "nearest_neighbours_A": "1 Ir at 2.54, 2 Ir at 2.55, 2 I at 2.61", "height_over_the_clean_slab's_outermost_atom_A": -0.26, "most_displaced_atom_of_the_slab": "I, by 1.58 Å, with its neighbours 1 Ir at 2.73, 2 Ir at 2.74 Å", "adatom's_Bader_charge_e": 0.57, "adatom's_Hirshfeld_moment_muB": 2.04, "cell's_moment_muB": 2.36, "change_in_the_work_function_eV": 0.29, "atoms_around_the_adatom_A": "Co 0.00 0.00 0.00; Ir -1.40 -0.75 -1.98; Ir -0.03 1.58 -2.00; Ir 1.34 -0.76 -2.04; I 1.97 1.56 0.72; I -0.26 -2.49 0.74; Ir -0.05 -3.10 -1.92; Ir 2.68 1.61 -1.92; Ir -2.76 1.57 -1.94"}, "other site 2": {"energy_over_the_lowest_site_eV": 0.017, "nearest_neighbours_A": "1 Ir at 2.54, 1 Ir at 2.55, 1 Ir at 2.56, 2 I at 2.62", "height_over_the_clean_slab's_outermost_atom_A": -0.26, "most_displaced_atom_of_the_slab": "I, by 1.56 Å, with its neighbours 3 Ir at 2.73 Å", "adatom's_Bader_charge_e": 0.58, "adatom's_Hirshfeld_moment_muB": 2.05, "cell's_moment_muB": 2.18, "change_in_the_work_function_eV": 0.29, "atoms_around_the_adatom_A": "Co 0.00 0.00 0.00; Ir -1.34 -0.85 -1.98; Ir 1.35 -0.84 -1.99; Ir 0.02 1.55 -2.03; I 2.32 0.97 0.73; I -2.29 1.03 0.74; Ir -2.70 1.49 -1.92; Ir 2.72 1.51 -1.93; Ir 0.00 -3.15 -1.95"}, "other site 3": {"energy_over_the_lowest_site_eV": 0.1, "nearest_neighbours_A": "1 Ir at 2.54, 2 Ir at 2.55, 2 I at 2.61", "height_over_the_clean_slab's_outermost_atom_A": -0.26, "most_displaced_atom_of_the_slab": "I, by 1.59 Å, with its neighbours 1 Ir at 2.73, 2 Ir at 2.74 Å", "adatom's_Bader_charge_e": 0.58, "adatom's_Hirshfeld_moment_muB": 2.04, "cell's_moment_muB": 2.32, "change_in_the_work_function_eV": 0.28, "atoms_around_the_adatom_A": "Co 0.00 0.00 0.00; Ir -1.34 -0.84 -1.99; Ir 1.35 -0.85 -1.98; Ir 0.01 1.55 -2.03; I 2.30 0.99 0.73; I -2.32 0.94 0.73; Ir -2.71 1.50 -1.92; Ir 2.72 1.49 -1.92; Ir 0.02 -3.19 -1.95"}, "rearranged structure": {"energy_over_the_lowest_site_eV": -0.019, "nearest_neighbours_A": "1 Ir at 2.54, 2 Ir at 2.55, 2 I at 2.62", "height_over_the_clean_slab's_outermost_atom_A": -0.26, "most_displaced_atom_of_the_slab": "I, by 2.74 Å, with its neighbours 1 Ir at 2.72, 1 Ir at 2.73, 1 Ir at 2.74 Å", "adatom's_Bader_charge_e": 0.58, "adatom's_Hirshfeld_moment_muB": 2.05, "cell's_moment_muB": 2.06, "change_in_the_work_function_eV": 0.28, "atoms_around_the_adatom_A": "Co 0.00 0.00 0.00; Ir -1.43 -0.71 -1.98; Ir 1.34 -0.74 -2.03; Ir -0.07 1.61 -1.98; I 2.13 1.32 0.75; I -0.29 -2.50 0.74; Ir -0.06 -3.06 -1.92; Ir 2.65 1.63 -1.92; Ir -2.75 1.61 -1.95"}}, "clean_surface": {"work_function_eV": {"r²SCAN+rVV10": 4.22, "PBEsol": 4.06, "RPBE": 4.12}, "largest_Hirshfeld_moment_of_an_atom_muB": {"r²SCAN+rVV10": 0.29, "PBEsol": 0.0, "RPBE": 0.0}}, "free_atom": {"moment_muB": {"r²SCAN+rVV10": 3.0, "PBEsol": 3.0, "RPBE": 3.0}}, "notes_on_the_results": {"doubts": ["The search in r²SCAN+rVV10 ended with a site or path that DFT hadn't converged and that might change a barrier.", "The search in r²SCAN+rVV10 stopped at its limit of paths or time, with rival routes untraced, so a barrier may be too high, and the direction that is called the easiest is only the easiest that was found.", "r²SCAN+rVV10 converged on a lower saddle than the one given, which the search's last paths don't include, so it may have missed a lower route.", "The clean slab is magnetic in r²SCAN+rVV10 (up to 0.29 μB on an atom), but not in PBEsol and RPBE. That magnetism may be an error of the functional, which its values then carry."]}, "run_times": ["r²SCAN+rVV10 relaxation of a bulk metal in the DFT code (1 atoms): 12 s on 8 vCPUs (AMD EPYC).", "r²SCAN+rVV10 relaxation of a clean slab (68 atoms): 824 s on 16 vCPUs (AMD EPYC).", "search for sites and paths on the learned potential PET-OMat-S v1.0.0 (69 atoms): 323 s on 8 vCPUs (AMD EPYC).", "r²SCAN+rVV10 single points that steer the search in the DFT code, 144 runs (69 atoms): 15 to 47 s each on one H100.", "search for sites and paths on the learned potential PET-OMat-S v1.0.0, corrected to the DFT points so far (69 atoms): 663 s on 8 vCPUs (Intel Xeon).", "search for sites and paths on the learned potential PET-OMat-S v1.0.0, corrected to the DFT points so far, 14 runs (69 atoms): 1,319 to 22,582 s each on 16 vCPUs (AMD EPYC, Intel Xeon).", "r²SCAN+rVV10 points that settle a minimum, and its search for lower states, in the DFT code, 15 runs (69 atoms): 53 to 176 s each on one H100.", "r²SCAN+rVV10 points that settle a saddle, and its search for lower states, in the DFT code, 14 runs (69 atoms): 68 to 202 s each on one H100.", "r²SCAN+rVV10 single point of a clean slab, with the search for lower states, in the DFT code (68 atoms): 1,442 s on 16 vCPUs (Intel Xeon).", "r²SCAN+rVV10 states of a free atom in the DFT code (1 atoms): 275 s on 8 vCPUs (AMD EPYC).", "PBEsol relaxation of a bulk metal in the DFT code (1 atoms): 8 s on 8 vCPUs (AMD EPYC).", "PBEsol relaxation of a clean slab, 2 runs (68 atoms): 41 to 474 s each on 16 vCPUs (Intel Xeon, Intel Xeon 6975P-C).", "PBEsol single point of a clean slab, with the search for lower states, in the DFT code (68 atoms): 352 s on 16 vCPUs (AMD EPYC).", "PBEsol states of a free atom in the DFT code (1 atoms): 26 s on 8 vCPUs (AMD EPYC).", "PBEsol points that settle a minimum, and its search for lower states, in the DFT code, 3 runs (69 atoms): 44 to 65 s each on one H100.", "PBEsol points that settle a saddle, and its search for lower states, in the DFT code, 3 runs (69 atoms): 44 to 53 s each on one H100.", "RPBE relaxation of a bulk metal in the DFT code (1 atoms): 9 s on 8 vCPUs (AMD EPYC).", "RPBE relaxation of a clean slab, 2 runs (68 atoms): 37 to 533 s each on 16 vCPUs (AMD EPYC, Intel Xeon).", "RPBE single point of a clean slab, with the search for lower states, in the DFT code (68 atoms): 428 s on 16 vCPUs (Intel Xeon 6975P-C).", "RPBE states of a free atom in the DFT code (1 atoms): 30 s on 8 vCPUs (AMD EPYC).", "RPBE points that settle a minimum, and its search for lower states, in the DFT code, 3 runs (69 atoms): 36 to 50 s each on one H100.", "RPBE points that settle a saddle, and its search for lower states, in the DFT code, 3 runs (69 atoms): 35 to 62 s each on one H100."]}